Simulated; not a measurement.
{"formula": "CuFeIO6", "space_group": "Pc", "property": "electric field gradients and quadrupole couplings", "method": {"name": "r²SCAN", "program": "dft", "known_error": "In our tests on 74 crystals, none a known magnet or with a U, 83 quadrupole couplings lay typically 10% from the measured ones, but small ones can be far off, and in four salts with nearly degenerate d orbitals Fe's Mössbauer splittings were mostly 1.6 to 3 times too large."}, "notes": ["The gradients are for atoms at rest. Vzz is the tensor's principal value of largest size. A coupling is the size of eQVzz/h, for the isotope's tabulated quadrupole moment Q (Stone, IAEA, INDC(NDS)-0833, 2021). A site's number counts its element's sites in the structure's order.", "Spin–orbit coupling is left out, which can move the gradients at and beside I. In our tests it moved some heavy elements' by next to nothing, and Bi's in Bi₂Se₃ by over half.", "The gradients are those of the magnetic state, whose order, uneven filling of the orbitals or slight distortion can give a site a gradient or an asymmetry that the structure's symmetry forbids. Where it makes a site's atoms differ, the largest is given. An NQR line leaves out the hyperfine field of that order, which would split it.", "The remaining notes are on the crystal's structure and ground state.", "r²SCAN can choose the wrong magnetic order, or give one to a crystal that really has none."], "caution": "Some of these results are doubtful; see the notes after them.", "values": {"sites": {"Cu": {"Vzz_1e21_V_per_m2": 19.0, "asymmetry": 0.85, "Vzz_axis": "towards a neighbouring O", "isotope": "63Cu", "quadrupole_coupling_size_MHz": 101, "highest_NQR_line_MHz": 56.4}, "Fe": {"Vzz_1e21_V_per_m2": 2.21, "asymmetry": 0.35}, "I": {"Vzz_1e21_V_per_m2": -3.49, "asymmetry": 0.7, "isotope": "127I", "quadrupole_coupling_size_MHz": 58.0, "highest_NQR_line_MHz": 16.1}, "O1": {"Vzz_1e21_V_per_m2": 13.7, "asymmetry": 0.97, "isotope": "17O", "quadrupole_coupling_size_MHz": 8.46, "highest_NQR_line_MHz": 2.25}, "O2": {"Vzz_1e21_V_per_m2": 13.8, "asymmetry": 0.68, "isotope": "17O", "quadrupole_coupling_size_MHz": 8.57, "highest_NQR_line_MHz": 2.39}, "O3": {"Vzz_1e21_V_per_m2": 15.3, "asymmetry": 0.42, "isotope": "17O", "quadrupole_coupling_size_MHz": 9.47, "highest_NQR_line_MHz": 2.75}, "O4": {"Vzz_1e21_V_per_m2": 15.0, "asymmetry": 0.57, "isotope": "17O", "quadrupole_coupling_size_MHz": 9.26, "highest_NQR_line_MHz": 2.63}, "O5": {"Vzz_1e21_V_per_m2": 14.5, "asymmetry": 0.72, "isotope": "17O", "quadrupole_coupling_size_MHz": 8.96, "highest_NQR_line_MHz": 2.48}, "O6": {"Vzz_1e21_V_per_m2": 14.4, "asymmetry": 0.79, "isotope": "17O", "quadrupole_coupling_size_MHz": 8.92, "highest_NQR_line_MHz": 2.44}}}, "structure": {"cell": {"a": 4.628, "b": 4.621, "c": 10.051, "beta": 115.57}, "sites": [["Cu", "2a", 0, 0.2395, 0], ["Fe", "2a", 0.3345, 0.265, 0.3287], ["I", "2a", 0.6729, 0.2383, 0.666], ["O", "2a", 0.0213, 0.4251, 0.8263], ["O", "2a", 0.3331, 0.0559, 0.506], ["O", "2a", 0.3922, 0.4795, 0.1738], ["O", "2a", 0.6296, 0.0315, 0.8158], ["O", "2a", 0.7087, 0.4381, 0.5085], ["O", "2a", 0.9711, 0.0532, 0.1666]], "relaxed_in": "r²SCAN", "starting_structure": "a calculated one from the Alexandria database"}, "ground_state": {"method": "r²SCAN", "program": "dft", "energy_above_hull_meV_per_atom": 19, "magnetic_order": "antiferromagnetic"}, "notes_on_the_results": {"notes": ["By Löwdin's projections, Cu's d orbitals hold 9.23 electrons, and dxy + dx²−y² − (dxz + dyz)/2 − dz² is +0.53, with z along the axis of Vzz. These counts move charge from anions to cations, so they compare only between sites with like neighbours, and to about 0.03 electron. A positive imbalance makes Vzz more positive, but uneven p orbitals, which aren't counted, often outweigh it.", "Where the asymmetry is near 1, Vzz's sign and axis say little.", "The remaining notes are on the crystal's structure and ground state.", "The crystal's relaxation began in space group P4_2nm with 18 atoms in the primitive cell, and didn't keep that symmetry.", "Against the structure on which the magnetic orders were first compared, the lowest one's relaxation strains the crystal by up to 2.2% and shifts atoms by up to 0.15 Å.", "Without a U, the gap in r²SCAN of a compound with moments on an open d shell can be several times too narrow."]}, "run_times": {"this_property": ["r²SCAN single point with electric field gradients (36 atoms, 128 k-points, spin-polarised): 2.3 min on 16 vCPUs (AMD EPYC).", "r²SCAN single point (36 atoms, 128 k-points, spin-polarised): 5.0 min on 16 vCPUs (Intel Xeon).", "Together these used 2.0 vCPU-hours."]}}